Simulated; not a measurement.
{"formula": "CaH2", "space_group": "Pnma", "property": "large polarons", "method": {"name": "r²SCAN, by Fröhlich's model and Feynman's solution of it, from the band masses, the Born charges and the vibrations at Γ", "program": "our DFT code", "known_error": "In our tests on six simple semiconductors and halides, the electrons' coupling lay within 20% of the value that follows from measurements in five (listed by Devreese, arXiv:cond-mat/0004497) and was half of it in CuCl (whose measured phonon we took from memory), and holes, edges of d or f bands and compounds of Pb, Bi or Po weren't tested."}, "notes": ["Masses are in electron masses, at the polar phonons' energy from each band edge, and α is the Fröhlich coupling. The model leaves out short-range forces, which can trap a carrier whatever its α.", "Here k is in the reciprocal vectors of the cell that is given.", "The remaining notes are on the crystal's structure and ground state.", "The gap in r²SCAN is typically 20 to 30% too narrow, by our tests."], "caution": "The crystal's structure or ground state is in some doubt; see the notes after the results.", "structure": {"cell": {"a": 5.888, "b": 3.555, "c": 6.759}, "sites": [["Ca", "4c", 0.2392, 0.25, 0.1111], ["H", "4c", 0.3557, 0.25, 0.4278], ["H", "4c", 0.4737, 0.25, 0.8238]], "relaxed_in": "r²SCAN", "starting_structure": "a measured one from the Crystallography Open Database"}, "values": {"electron_frohlich_coupling": 1.56, "electron_polaron_binding_meV": 203, "electron_polaron_mass_m_e": 1.2, "hole_frohlich_coupling": null, "hole_polaron_binding_meV": null, "hole_polaron_mass_m_e": null, "mean_longitudinal_polar_phonon_meV": 127}, "ground_state": {"method": "r²SCAN", "program": "our DFT code", "energy_above_hull_meV_per_atom": 0, "magnetic_order": "none"}, "notes_on_the_results": {"notes": ["ε∞ is 4.10 and ε₀ is 10.9, and 1/ε∞ − 1/ε₀, as a mean over directions, is 0.152. The longitudinal polar modes that screen most lie between 110 and 147 meV.", "Electrons, at a point near k = (0.43, 0.38, 0): the conductivity mass is 0.84, and α uses ⟨√m⟩² = 0.98. Summed over the polar modes, α is 1.56, and with a mean phonon of 127 meV the length √(ħ/2mω) is 5.5 Å. That is only a few atomic spacings, so the model's values are rough. The polaron is bound by 203 meV, and its mass is 1.2. With the band's anisotropy, the coupling adds to the polaron's mass, to first order, as α = 1.74 would in a round band. By direction and band, the masses run from about 0.52 to 1.8 or more, so one mass stands for them only roughly.", "Holes, at a point near k = (0.33, 0, 0): the conductivity mass is 2.2, and α uses ⟨√m⟩² = 2.1. Summed over the polar modes, α is 2.26, and with a mean phonon of 127 meV the length √(ħ/2mω) is 3.8 Å. The polaron is bound by 297 meV, and its mass is 3.6. With the band's anisotropy, the coupling adds to the polaron's mass, to first order, as α = 2.50 would in a round band. By direction and band, the masses run from about 1.2 to 5.3 or more, so one mass stands for them only roughly. So heavy a carrier, with so short a length, may really be a small polaron, which this model doesn't describe. The band is no ellipsoid, and by a rough estimate its warping could change the polaron's mass by over a fifth. Another valley at a point near k = (0.02, 0, 0.27), 0.08 eV further from the gap, is left out. None of these numbers for the holes counts as a value, since in some directions their band turns back short of the energy at which its mass is fitted, so that the fitted masses jump from one direction to the next.", "Each band within 0.12 eV of an edge is calculated out to 0.4 Å⁻¹ from it, and interpolated smoothly between the calculated directions. The conductivity mass is from the carriers' mean squared speed in those bands, by Boltzmann's weights. Their kT is set to two fifths of the phonons' energy, so that a parabolic band's current would be carried at that energy.", "For the coupling and the range of masses, a band is taken as a parabola in each direction, which understates α and the polaron's mass where it flattens further out. Where it doesn't reach the phonons' energy, the parabola is fitted where it comes nearest to that, and is rough. In the coupling, a split-off band counts by its Boltzmann factor at 300 K, or is left out if it's over 0.04 eV away and flat in some direction. A polaron's mass is the conductivity mass times the factor that Feynman's whole solution gives for the ellipsoid that best fits its band.", "The remaining notes are on the crystal's structure and ground state.", "Only estimates put some other structures of this formula higher, so one may still be lower. They rest partly on a stored DFT result in VASP's r²SCAN, shifted by a fit to the scale of our DFT code's r²SCAN, and partly on a structure that a learned potential relaxed, and DFT didn't."]}, "run_times": {"this_property": ["Our DFT code, r²SCAN DFPT Γ-point phonons, permittivity and Born charges with their ground state (12 atoms, 60 k-points, further k-points of its own for the field's response): 12 s on 16 vCPUs (AMD EPYC).", "Our DFT code, r²SCAN single point with band energies (12 atoms, 60 k-points, bands at 196 k-points): 6 s on 16 vCPUs (AMD EPYC).", "Our DFT code, r²SCAN single point with band energies, 5 runs (12 atoms, 60 k-points): from 5 s (bands at 6 k-points) to 8 s (bands at 99 k-points) on 4 vCPUs (AMD EPYC), summing to 29 s.", "Together these used 6.7 vCPU-minutes."]}}